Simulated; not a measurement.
{"formula": "WCoP", "space_group": "P-62m", "property": "electric field gradients and quadrupole couplings", "method": {"name": "r²SCAN", "program": "dft", "known_error": "In our tests on 74 crystals, 83 quadrupole couplings of various elements lay typically 10% from the measured ones, and within 25% four times in five, though small ones can be far off."}, "notes": ["The gradients are for atoms at rest. Vzz is the tensor's principal value of largest size. A coupling is the size of eQVzz/h, for the isotope's tabulated quadrupole moment Q (Stone, IAEA, INDC(NDS)-0833, 2021). A site's number counts its element's sites in the structure's order.", "Spin–orbit coupling is left out, which can move the gradients at and beside W. In our tests it moved some heavy elements' by next to nothing, and Bi's in Bi₂Se₃ by over half.", "We haven't compared a gradient at W with measurement, so the known error doesn't cover it.", "The remaining notes are on the crystal's structure and ground state.", "r²SCAN puts the magnetic metals Cr, Fe and Co too low in energy beside many of their compounds, so one that has been made can seem unstable, most of all where that element is among its competing phases."], "caution": "Some of these results are doubtful; see the notes after them.", "structure": {"cell": {"a": 5.749, "c": 3.773}, "sites": [["W", "3f", 0.4094, 0, 0], ["Co", "3g", 0.7407, 0, 0.5], ["P", "1a", 0, 0, 0], ["P", "2d", "1/3", "2/3", 0.5]], "relaxed_in": "r²SCAN", "starting_structure": "a calculated one from the Open Quantum Materials Database"}, "values": {"sites": {"W": {"Vzz_1e21_V_per_m2": -22.6, "asymmetry": 0.13}, "Co": {"Vzz_1e21_V_per_m2": -1.16, "asymmetry": 0.98, "isotope": "59Co", "quadrupole_coupling_size_MHz": 11.8, "highest_NQR_line_MHz": 2.27}, "P1": {"Vzz_1e21_V_per_m2": 5.02, "asymmetry": 0.0}, "P2": {"Vzz_1e21_V_per_m2": 1.66, "asymmetry": 0.0}}}, "ground_state": {"method": "r²SCAN", "program": "dft", "energy_above_hull_meV_per_atom": 9, "magnetic_order": "none"}, "notes_on_the_results": {"notes": ["By Löwdin's projections, Co's d orbitals hold 8.02 electrons, and dxy + dx²−y² − (dxz + dyz)/2 − dz² is −0.05, with z along the axis of Vzz. These counts move charge from anions to cations, so they compare only between sites with like neighbours, and to about 0.03 electron. A positive imbalance makes Vzz more positive, but uneven p orbitals, which aren't counted, often outweigh it.", "At W, P1 and P2, a coarser mesh of k-points may change the gradient by up to a quarter, or by 0.04 × 10²¹ V/m² where it is small.", "Where the asymmetry is near 1, Vzz's sign and axis say little."]}, "run_times": {"this_property": ["r²SCAN single point with electric field gradients (9 atoms, 4,312 k-points): 19 s on 16 vCPUs (AMD EPYC).", "r²SCAN single point with electric field gradients (9 atoms, 2,057 k-points): 38 s on 4 vCPUs (AMD EPYC).", "r²SCAN single point (9 atoms, 1,053 k-points): 24 s on 4 vCPUs (AMD EPYC).", "Together these used 9.2 vCPU-minutes."]}}